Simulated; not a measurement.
{"formula": "C28H30O2S2", "space_group": "P-1", "property": "Bader charges", "method": {"name": "r²SCAN+rVV10, with Bader's analysis of the density", "program": "our DFT code", "known_error": "In our tests on over 100 crystals, our DFT code's and VASP's mean charges of an element differed by 0.01 e in the median, and by about 0.3 e at most, in perchlorates, where our DFT code's match a calculation with all the electrons."}, "notes": ["Sites are numbered by element in the order of the structure's list, and are given only where an element's atoms differ by 0.05 e or more.", "A Bader charge is not an oxidation state: in a salt it's usually smaller, and in an alloy it also counts how the atoms share the space.", "Our own script averages the atoms' charges, and gives any maximum of the density on a bond between two like atoms of a non-metal or metalloid to those atoms."], "caution": "The crystal's structure or ground state is in some doubt; see the notes after the results.", "structure": {"cell": {"a": 4.988, "b": 7.679, "c": 15.224, "alpha": 88.31, "beta": 88.07, "gamma": 77.56}, "sites": [["C", "2i", 0.0224, 0.2652, 0.4724], ["C", "2i", 0.0519, 0.1723, 0.5589], ["C", "2i", 0.1375, 0.1668, 0.9562], ["C", "2i", 0.1344, 0.7482, 0.7892], ["C", "2i", 0.1389, 0.4568, 0.8728], ["C", "2i", 0.1802, 0.7601, 0.3902], ["C", "2i", 0.1642, 0.0111, 0.6878], ["C", "2i", 0.2478, 0.0422, 0.6031], ["C", "2i", 0.2515, 0.606, 0.522], ["C", "2i", 0.309, 0.297, 0.9218], ["C", "2i", 0.3085, 0.877, 0.7527], ["C", "2i", 0.3052, 0.591, 0.8395], ["C", "2i", 0.3716, 0.6225, 0.4379], ["C", "2i", 0.375, 0.4845, 0.5853], ["H", "2i", -0.0256, 0.2314, 1.0017], ["H", "2i", -0.0316, 0.8195, 0.8324], ["H", "2i", -0.0311, 0.5232, 0.9159], ["H", "2i", 0.0336, 0.7006, 0.7348], ["H", "2i", 0.0378, 0.1163, 0.9024], ["H", "2i", 0.0423, 0.4095, 0.8171], ["H", "2i", 0.2608, 0.052, 0.9908], ["H", "2i", 0.2756, 0.4736, 0.6491], ["H", "2i", 0.3811, 0.9429, 0.8074], ["H", "2i", 0.4018, 0.6397, 0.8949], ["H", "2i", 0.4098, 0.3445, 0.9764], ["H", "2i", 0.4425, 0.9696, 0.5763], ["H", "2i", 0.4754, 0.2288, 0.878], ["H", "2i", 0.4758, 0.5238, 0.7967], ["H", "2i", 0.492, 0.8022, 0.7186], ["O", "2i", 0.1821, 0.2471, 0.4095], ["S", "2i", 0.1602, 0.8565, 0.2881]], "relaxed_in": "r²SCAN+rVV10", "starting_structure": "a measured one from the Crystallography Open Database"}, "values": {"mean_charges_e": {"C": 0.05, "H": 0.01, "O": -1.18, "S": 0.28}, "charges_of_unlike_sites_e": {"C1": 1.06, "C2": -0.02, "C3": -0.01, "C4": 0.02, "C5": 0.03, "C6": -0.28, "C7": -0.21, "C8": 0.0, "C9": -0.04, "C10": 0.04, "C11": 0.04, "C12": 0.03, "C13": 0.02, "C14": 0.01, "H1": 0.0, "H2": -0.01, "H3": -0.01, "H4": 0.03, "H5": 0.0, "H6": -0.01, "H7": 0.0, "H8": 0.08, "H9": 0.01, "H10": -0.02, "H11": -0.02, "H12": 0.13, "H13": -0.01, "H14": -0.01, "H15": 0.06}, "mean_basin_volumes_Å3": {"C": 9.2, "H": 7.2, "O": 17.3, "S": 25.9}}, "ground_state": {"method": "r²SCAN+rVV10", "program": "our DFT code", "energy_above_hull_meV_per_atom": 138, "magnetic_order": "none"}, "notes_on_the_results": {"notes": ["The remaining notes are on the crystal's structure and ground state.", "Its volume ends 8% smaller than in the measured structure from which it began. The calculation leaves out thermal and zero-point expansion.", "In our tests on crystals of molecules, so narrow a gap in r²SCAN+rVV10 was typically 25 to 40% narrower than HSE06's, which may itself be too narrow."]}, "run_times": {"this_property": ["Our DFT code, r²SCAN+rVV10 single point with Bader charges (62 atoms, 80 k-points): 35 s on 16 vCPUs (AMD EPYC)."]}}